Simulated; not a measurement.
{"formula": "Y2Cu2Se", "space_group": "R-3m", "property": "plasma frequency and Fermi velocity", "method": {"name": "r²SCAN", "program": "The DFT code and BoltzTraP2 26.3.1", "known_error": "In our tests on 28 metals, its plasma frequencies missed the measured ones by 13% in the median and were mostly too high, most of all in the magnets Fe and FeSn, at 1.7 and 2.6 times the measured."}, "notes": ["BoltzTraP2 interpolated the bands from 598 irreducible k-points. The sums over the Fermi surface are at 300 K, without spin–orbit coupling. The plasma frequency is Drude's, unscreened. All electrons are taken to have one mean free path λ, which isn't calculated. Correlations that make electrons heavier are left out."], "values": {"plasma_frequency_eV": 3.83, "rms_fermi_velocity_1e5_m_per_s": 4.77, "resistivity_times_mean_free_path_1e-16_ohm_m2": 16.9, "lowest_plasma_frequency_eV": 2.78, "highest_plasma_frequency_eV": 4.25, "resistivity_times_mean_free_path_along_best_axis_1e-16_ohm_m2": 13.7, "resistivity_times_mean_free_path_along_worst_axis_1e-16_ohm_m2": 31.3}, "structure": {"cell": {"a": 4.045, "c": 22.345}, "sites": [["Y", "6c", 0, 0, 0.4154], ["Cu", "6c", 0, 0, 0.1693], ["Se", "3a", 0, 0, 0]], "relaxed_in": "r²SCAN", "starting_structure": "a calculated one from the Alexandria database"}, "ground_state": {"method": "r²SCAN", "program": "dft", "energy_above_hull_meV_per_atom": 18, "magnetic_order": "none"}, "notes_on_the_results": {"notes": ["The plasma frequency is 4.25 eV in the ab plane and 2.78 along c, with a root mean square of 3.83. On their own k-mesh, these sums have 0.52 states per eV and atom at the Fermi level.", "The resistivity times λ is 13.7 × 10⁻¹⁶ Ω m² in the ab plane and 31.3 along c, with a harmonic mean of 16.9."]}, "run_times": {"this_property": ["r²SCAN single point with band energies, 4 runs (5 atoms, 500 k-points): from 14 s (bands at 98 k-points) to 32 s (bands at 320 k-points) on 4 vCPUs (AMD EPYC), summing to 83 s.", "r²SCAN single point with band energies (5 atoms, 500 k-points, bands at 598 k-points): 17 s on 16 vCPUs (AMD EPYC).", "BoltzTraP2, band interpolation and Boltzmann transport, 3 runs (5 atoms, 4 bands): from 5 s (98 irreducible k-points) to 6 s (213 irreducible k-points) on 4 vCPUs (Intel Xeon), summing to 16 s.", "Together these used 11 vCPU-minutes."]}}